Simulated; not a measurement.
{"conductor": "W (bcc)", "boundary": "Σ17 (410)[001] symmetric tilt boundary", "disorientation_deg": 28.1, "series": ["The resistance of grain boundaries in W (bcc): symmetric tilt about [001]", "The resistance of the Σ17 (410)[001] symmetric tilt boundary in cubic conductors"], "method": "Landauer transmission at zero bias between two semi-infinite perfect crystals, from plane-wave PAW DFT in our DFT code, in r²SCAN, PBEsol, LAK (the meta-GGA of Lebeda, Aschebrock and Kümmel) and PBEsol+SOC (with spin–orbit coupling), all on one structure. The junction's potential comes from a slab of 128 atoms, with about 15 Å or more of each crystal, k-points that span 38 Å or more, a Gaussian smearing of 0.1 eV and no search for lower electronic states. Each crystal's potential comes from a bulk run of its own. The plane waves fade out smoothly around 330 eV in r²SCAN, 330 eV in PBEsol, 570 eV in LAK and 330 eV in PBEsol+SOC. The conductance per area, G, is averaged over the electrons' energies at 300 K, with the atoms at rest, and is summed over 528 inequivalent k-points in r²SCAN, which the program refined. With G₁ and G₂ the perfect crystals' ballistic conductances, the specific resistance is 1/G − (1/G₁ + 1/G₂)/2, a formula that takes the arriving electrons' directions to be randomised. 1 fΩ m² is 10⁻¹⁵ Ω m². In r²SCAN, PBEsol, LAK and PBEsol+SOC we left out the program's second self-consistent run, at 300 K and on refined k-points.", "structure_found_by": "The clean boundary is flat, ordered and at 0 K. 1,430 trials on interatomic potentials, ranked by the learned potential PET-MAD, proposed its forms. r²SCAN relaxed the best in a periodic bicrystal, whose boundaries are about 13 Å apart, and this is the lowest that ended soundly, or the simplest that ties with it. It was then set between two perfect crystals at r²SCAN's lattice, which were held at the offset of that bicrystal's grains, and r²SCAN relaxed the 20 Å between them again, in a slab with about 7 Å or more of each.", "tests": "On 15 ordered grain boundaries in 11 conductors, 25 Å of each crystal in the slab changed the resistance by at most 0.5%. Relaxing a region about 10 Å thicker around each of those boundaries changed its resistance by at most 2%. As a second code, SIESTA with TBtrans repeated 200 of our smaller ordered boundaries in PBEsol, on the same structures and by the same formula. Of those, 95 had a guest, and 183 were drawn at random. It gave no result on 2 more. Our DFT code's whole resistance differed from SIESTA's by a median 1.3%, and by at most 20%.", "lab_check": "This method missed its lab check. As a share of what measured polycrystals show for each boundary crossed, which is itself uncertain by up to twofold, the median resistance of clean coincidence boundaries was about 90% in Al, 20% in Cu and 20% in Ni. Against less certain measurements it was about 50% in Au and 80% in Mo. Aluminium's coherent twin resisted 9 times as much as in its one measurement, in each of two programs. Earlier studies by this method missed too, as real boundaries in bulk metals resisted more than the calculated ones.", "results": {"r²SCAN": {"specific_resistance_fOhm_m2": 1.1, "conductance_per_fOhm_m2": 0.4456, "perfect_crystal's_ballistic_conductance_per_fOhm_m2": 0.877, "percent_of_channels_reflected": 49.2, "program's_estimate_of_the_k_sum's_error_in_the_conductance_percent": 0.7}, "PBEsol": {"specific_resistance_fOhm_m2": 1.03, "conductance_per_fOhm_m2": 0.4811, "perfect_crystal's_ballistic_conductance_per_fOhm_m2": 0.958, "percent_of_channels_reflected": 49.8, "program's_estimate_of_the_k_sum's_error_in_the_conductance_percent": 0.8}, "LAK": {"specific_resistance_fOhm_m2": 1.28, "conductance_per_fOhm_m2": 0.3891, "perfect_crystal's_ballistic_conductance_per_fOhm_m2": 0.773, "percent_of_channels_reflected": 49.6, "program's_estimate_of_the_k_sum's_error_in_the_conductance_percent": 0.6}, "PBEsol+SOC": {"specific_resistance_fOhm_m2": 1.22, "conductance_per_fOhm_m2": 0.4076, "perfect_crystal's_ballistic_conductance_per_fOhm_m2": 0.812, "percent_of_channels_reflected": 49.8, "program's_estimate_of_the_k_sum's_error_in_the_conductance_percent": 0.8}}, "range_across_methods_as_percent_of_their_mean": 20.8, "resistivity_that_one_such_boundary_across_a_line_every_10_nm_would_add_uOhm_cm": {"r²SCAN": 11.0, "PBEsol": 10.3, "LAK": 12.8, "PBEsol+SOC": 12.2}, "copper_calculated_likewise": {"boundary": "Σ5 (210)[001] symmetric tilt boundary", "specific_resistance_fOhm_m2": {"r²SCAN": 0.142, "PBEsol": 0.14, "LAK": 0.146}, "this_boundary's_over_that": {"r²SCAN": 7.7, "PBEsol": 7.4, "LAK": 8.8}}, "the_boundary": {"about": "In r²SCAN, for the clean boundary in the periodic bicrystal. A bond joins atoms within 3.83 Å. An atom is disturbed if its neighbours lie, as a root mean square, over a tenth of the shortest bond from their places in either grain.", "lattice_constants_A": [3.169, 3.169, 3.169], "energy_J_m2": 2.733, "excess_volume_A3_per_A2": 0.29, "repeat's_area_A2": 41.4, "the_boundary's_plane_is": "a glide plane", "disturbed_atoms_per_nm2": 29.0, "net_bonds_missing_per_nm2": 14.5, "shortest_distances_A": {"bicrystal": {"W–W": 2.58}, "bulk": {"W–W": 2.74}}}, "its_electrons": {"method": "r²SCAN", "percent_reflected_at_0.15_eV_below_the_Fermi_level_at_it_and_0.15_eV_above": [51, 49, 49], "least_and_most_Bader_charge_e": {"between_the_crystals": {"W": [-0.09, 0.08]}, "in_the_lower_crystal": {"W": 0.0}}}, "structure": {"repeat_in_the_plane_A": [[3.169, 0.0, 0.0], [0.0, 13.0661, 0.0]], "lower_crystal": {"fills_the_heights_below_A": 3.222, "vectors_A": [[3.169, 0.0, 0.0], [0.0, 13.0661, 0.0], [-1.5845, 4.9959, 0.3843]], "atoms_A": [["W", 0.0, 9.8, 6.488]]}, "atoms_between_A": [["W", 0.0, 9.031, 3.411], ["W", 1.584, 0.959, 3.803], ["W", 0.0, 5.951, 4.174], ["W", 1.584, 10.956, 4.57], ["W", 0.0, 2.871, 4.948], ["W", 1.584, 7.881, 5.327], ["W", 0.0, 12.874, 5.736], ["W", 1.584, 4.793, 6.087], ["W", 0.0, 9.802, 6.483], ["W", 1.584, 1.718, 6.895], ["W", 0.0, 6.724, 7.234], ["W", 1.584, 11.724, 7.659], ["W", 0.0, 3.62, 7.999], ["W", 1.584, 8.652, 8.4], ["W", 0.0, 0.578, 8.848], ["W", 1.584, 5.567, 9.111], ["W", 0.0, 10.553, 9.54], ["W", 1.584, 2.465, 10.01], ["W", 0.0, 7.492, 10.298], ["W", 1.584, 12.516, 10.726], ["W", 0.0, 4.406, 10.941], ["W", 1.584, 9.31, 11.524], ["W", 1.584, 6.353, 12.152], ["W", 0.0, 1.424, 12.193], ["W", 0.0, 11.199, 12.447], ["W", 0.0, 4.666, 13.506], ["W", 0.0, 7.957, 13.76], ["W", 1.584, 12.886, 13.801], ["W", 1.584, 2.777, 14.429], ["W", 0.0, 10.939, 15.012], ["W", 1.584, 5.983, 15.228], ["W", 0.0, 0.959, 15.655], ["W", 1.584, 8.998, 15.943], ["W", 0.0, 4.02, 16.413], ["W", 1.584, 12.1, 16.843], ["W", 0.0, 7.111, 17.105], ["W", 1.584, 2.119, 17.553], ["W", 0.0, 10.153, 17.954], ["W", 1.584, 5.191, 18.294], ["W", 0.0, 0.191, 18.719], ["W", 1.584, 8.251, 19.058], ["W", 0.0, 3.269, 19.47], ["W", 1.584, 11.326, 19.866], ["W", 0.0, 6.341, 20.217], ["W", 1.584, 1.348, 20.626], ["W", 0.0, 9.404, 21.005], ["W", 1.584, 4.423, 21.384], ["W", 0.0, 12.485, 21.78], ["W", 1.584, 7.492, 22.151], ["W", 0.0, 2.498, 22.542]], "upper_crystal": {"fills_the_heights_above_A": 22.731, "vectors_A": [[-3.169, 0.0, 0.0], [0.0, -13.0661, 0.0], [1.5845, -4.9959, 0.3843]], "atoms_A": [["W", 0.0, 3.267, 19.465]]}}, "run_times": ["r²SCAN relaxation between two leads, in our DFT code (86 atoms): 75 s on 32 vCPUs (AMD EPYC).", "r²SCAN transmission in our DFT code (128 atoms): 104 s on one H100.", "PBEsol transmission in our DFT code (128 atoms): 107 s on one H100.", "LAK transmission in our DFT code (128 atoms): 126 s on one H100.", "PBEsol+SOC transmission in our DFT code (128 atoms): 393 s on one H100."]}